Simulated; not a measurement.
{"formula": "HfZrO4", "space_group": "P-1", "property": "a dopant's or impurity's charge states, levels and formation energy", "of": {"defect": "In on Hf's site"}, "series": ["Guests on Hf's site in HfZrO4 (P-1)", "In on Hf's site in different crystals"], "results": {"r²SCAN": {"method": {"name": "r²SCAN supercell at one k-point, searched from several starting structures in PBEsol, corrected for its size, and set against HSE06's band edges, with the energies of the states that are stable or nearly so from a larger supercell of 144 atoms", "program": "VASP 6.6.1 for the supercells and the alignment of the band edges, and our DFT code for the host's permittivities, gap in HSE06 and competing phases, with our own scripts for the search, the relaxations and the size correction", "known_error": "As it's run here, 23 levels of single acceptors were 0.20 eV from measured ones on average, or 48% of their mean depth, and mostly too deep. It gave no value for 1 more, which may be the harder ones. The tests of the method as it's run here weren't blind: the calculation, and our rules for which values count, were refined after results on those cases had been seen, though nothing was fitted to them. With earlier builds and no larger supercell, a blind test missed our pass mark on 15 acceptors, whose depths were 0.20 eV from measured ones on average (75% of the mean depth), and mostly too large. Localised holes have come out as much as 0.8 eV too deep, which for Zn in Ga₂O₃ was 108% of the measured depth. Formation energies were checked only for 8 interstitial 3d metals in Si, and were 0.43 eV (16%) from measured ones on average, and mostly too low.", "formation_energies": "They are VASP's, all lowered by 0.26 eV, which is our DFT code's difference from it on single points at a charge of −1, each with its own elements. That is because VASP's PAW files here are lighter."}, "values": {"host_band_gap_in_HSE06_eV": 5.38, "stable_charges": [1, 0, -1], "further_charges_may_be_stable": true, "transition_levels": [{"charges": "+1/0", "rests_on": "the carrier's orbital in the distorted cell without it, which avoids self-interaction", "above_valence_band_eV": 0.66, "below_conduction_band_eV": 4.72}, {"charges": "0/-1", "rests_on": "the carrier's orbital in the distorted cell without it, which avoids self-interaction", "above_valence_band_eV": 0.77, "below_conduction_band_eV": 4.6, "kind": "hole localised at the defect"}], "formation_energy_with_fermi_level_at_valence_band_top_eV": {"+1": 1.46, "0": 2.12, "-1": 2.89}, "formation_energy_with_fermi_level_in_mid_gap_eV": 0.2, "growth_for_these_energies": {"favours_the_defect": "most", "chemical_potentials_from_elements_at_0_K_eV": {"In": -2.98, "Hf": -9.21}, "in_equilibrium_with": ["O₂ gas at 1000 K and 1 bar", "solid In₂O₃ from the Materials Project", "solid HfO₂ from the Materials Project"]}, "unpaired_electrons": {"+1": 0, "0": 1, "-1": 0}, "capture_of_a_carrier": {"charge_before": 0, "captures": "electron", "zero_phonon_line_eV": 4.6, "relaxation_energy_eV": 1.07, "mean_phonon_energy_meV": 52, "huang_rhys_factor": 20.6, "classical_barrier_to_nonradiative_capture_eV": 2.93, "emission_peak_if_radiative_eV": 3.54, "emission_width_at_300_K_eV": 0.63}}, "bader_charges": {"method": "Bader's partition of r²SCAN's density in our DFT code, on VASP's structures and spins, in units of e. They are usually much smaller than formal charges.", "by_the_cell's_charge": {"+3": {"guest": 2.04, "atom_that_it_replaces": 2.73, "nearest_neighbours": [{"element": "O", "count": 7, "mean_charge": -1.08, "in_the_perfect_crystal": -1.36}]}, "+1": {"guest": 2.03, "atom_that_it_replaces": 2.73, "nearest_neighbours": [{"element": "O", "count": 7, "mean_charge": -1.17, "in_the_perfect_crystal": -1.36}]}, "−1": {"guest": 2.03, "atom_that_it_replaces": 2.73, "nearest_neighbours": [{"element": "O", "count": 7, "mean_charge": -1.34, "in_the_perfect_crystal": -1.36}]}}}, "second_code": {"method": "Our DFT code repeated the stable states in r²SCAN as single points on VASP's structures and spins, with its own PAW files and its own energies of the elements. It then searched each for a lower electronic state, with the spin free and the atoms held. The structures, the band edges, any change in a larger supercell and any hydrogen-like estimate are taken from the first calculation, so those aren't checked. For a localised carrier only the closed shell at its structure was repeated, since its energy is taken from that.", "levels_above_valence_band": {"(+1/0)": {"VASP_eV": 0.66, "dft_eV": 0.72, "difference_as_percent_of_the_gap": 1.1}, "(0/−1)": {"VASP_eV": 0.77, "dft_eV": 0.78, "difference_as_percent_of_the_gap": 0.1}}, "formation_energy_from_the_elements_in_mid_gap": {"VASP_eV": 6.69, "dft_eV": 6.43, "difference_as_percent": -3.9}, "search_by_charge": {"+3": "It found no state more than 0.05 eV lower.", "+1": "It found no state more than 0.05 eV lower.", "−1": "It found no state more than 0.05 eV lower."}}}, "HSE06": {"method": {"name": "HSE06 supercell at one k-point, with the atoms relaxed from where r²SCAN left them after a search in PBEsol, and corrected for its size, with r²SCAN's changes of energy in a larger supercell of 144 atoms", "program": "Our DFT code, after the semilocal runs in VASP 6.6.1, with our own scripts for the search, the relaxations and the size correction", "known_error": "As it's run here, 22 levels of single acceptors were 0.12 eV from measured ones on average, or 29% of their mean depth. It gave no value for 2 more, which may be the harder ones. The tests of the method as it's run here weren't blind: the calculation, and our rules for which values count, were refined after results on those cases had been seen, though nothing was fitted to them. It usually binds a localised hole less deeply than the study in r²SCAN does."}, "values": {"host_band_gap_eV": 5.45, "stable_charges": [1, -1], "further_charges_may_be_stable": true, "transition_levels": [{"charges": "+1/-1", "above_valence_band_eV": 0.89, "below_conduction_band_eV": 4.56}]}}, "DD-RSH-CAM": {"method": {"name": "DD-RSH-CAM supercell at one k-point, with the atoms relaxed from where r²SCAN left them after a search in PBEsol, and corrected for its size, with r²SCAN's changes of energy in a larger supercell of 144 atoms", "program": "Our DFT code, after the semilocal runs in VASP 6.6.1, with our own scripts for the search, the relaxations and the size correction", "known_error": "As it's run here, 20 levels of single acceptors were 0.53 eV from measured ones on average, or 122% of their mean depth, and mostly too deep. We count that as a miss. It gave no value for 4 more, which may be the harder ones. The tests of the method as it's run here weren't blind: the calculation, and our rules for which values count, were refined after results on those cases had been seen, though nothing was fitted to them. Localised holes have come out over 1 eV too deep, which for Li in MgO is over 150% of the measured depth."}, "values": {"host_band_gap_eV": 6.53, "stable_charges": [1, -1], "further_charges_may_be_stable": true, "transition_levels": [{"charges": "+1/-1", "above_valence_band_eV": 1.6, "below_conduction_band_eV": 4.92}]}}}, "formation_energy_from_the_elements_in_mid_gap": {"about": "The guest comes from its element at 0 K, and any atom that it replaces returns to its own, so no compound limits their chemical potentials. The Fermi level is in the middle of HSE06's gap, and each method has its own lowest charge there. The elements have r²SCAN's structures and magnetic orders in each method, but for weak moments and moves worth under 0.05 eV, and any change that r²SCAN found in a larger supercell is added in each. Unless it's noted otherwise, the r²SCAN and rev-vdW-DF2 values are VASP's, shifted by our DFT code's difference from it on single points in r²SCAN. The HSE06 value comes from the same code and supercells as its levels, with no dispersion forces. The rev-vdW-DF2 value comes from single points in VASP on r²SCAN's structures and spins, at each charge within 0.5 eV of the lowest in r²SCAN. HSE06's and rev-vdW-DF2's formation energies haven't been checked against measurements. HSE06's value rests on elemental Hf, and a hybrid is poorly suited to a metal with partly filled d bands. The shift of VASP's values is 0.26 eV downwards.", "r²SCAN": {"program": "VASP, shifted towards our DFT code", "charge": -1, "energy_eV": 6.43}, "HSE06": {"program": "our DFT code", "charge": -1, "energy_eV": 6.64, "by_charge_with_fermi_level_at_valence_band_top_eV": {"+1": 7.58, "−1": 9.37}}, "rev-vdW-DF2": {"program": "VASP, shifted towards our DFT code", "charge": -1, "energy_eV": 6.34}, "agreement": {"on_the_sign": "they agree", "spread_eV": 0.3, "spread_as_percent_of_the_mean_size": 5}}, "explaining_quantities": {"about": "These are for the first supercell, and the charges that came out stable, except those whose energy is only an estimate. Each functional relaxes from the last one's structure, and stops once it's predicted to gain under 8 meV more (16 in r²SCAN, after its first step), so distances may be a few hundredths of an Å off its own minimum, or still the last one's. One k-point can split bonds that should be equal, by as much as 6% for a soft centre in a narrow gap, and so a splitting of that size doesn't show a real distortion. A guest's move off its site may be false too. Orbitals are Kohn–Sham ones at the supercell's one k-point, which misses the band edges, and count from that functional's own valence-band top with no correction for the cell's charge, so they aren't transition levels. The nearest atoms needn't all be bonded.", "host_band_edges_on_r²SCAN's_structure_with_the_mean_potentials_aligned": {"r²SCAN": {"valence_band_top_eV": 0.0, "conduction_band_bottom_eV": 4.29}, "HSE06": {"valence_band_top_eV": -0.7, "conduction_band_bottom_eV": 4.68}}, "host_static_permittivity_in_r²SCAN_principal_values": [15.5, 19.6, 21.4], "r²SCAN": {"moments_and_shares": "within VASP's atomic spheres", "nearest_atoms_of_the_replaced_atom_Å": {"O": [2.04, 2.05, 2.13, 2.14, 2.15, 2.23, 2.25]}, "by_charge": {"+3": {"is_settled": false, "nearest_atoms_Å": {"O": [2.07, 2.17, 2.18, 2.19, 2.22, 2.28, 2.32]}, "guest_off_its_site_Å": 0.24, "largest_move_of_a_host_atom_Å": 1.31, "the_cell's_moment_μB": 0, "highest_filled_orbital": {"eV": -0.17, "percent_on_the_guest": 0}, "lowest_empty_orbital": {"eV": 3.48, "percent_on_the_guest": 0}}, "+1": {"nearest_atoms_Å": {"O": [2.09, 2.09, 2.16, 2.18, 2.24, 2.25, 2.42]}, "guest_off_its_site_Å": 0.21, "largest_move_of_a_host_atom_Å": 1.0, "the_cell's_moment_μB": 0, "highest_filled_orbital": {"eV": 0.02, "percent_on_the_guest": 1}, "lowest_empty_orbital": {"eV": 3.48, "percent_on_the_guest": 0}}, "0": {"nearest_atoms_Å": {"O": [2.11, 2.15, 2.17, 2.23, 2.23, 2.23, 2.38]}, "guest_off_its_site_Å": 0.11, "largest_move_of_a_host_atom_Å": 0.13, "percent_of_the_trapped_carrier_on_the_guest": 0}, "-1": {"nearest_atoms_Å": {"O": [2.1, 2.12, 2.17, 2.24, 2.25, 2.28, 2.38]}, "guest_off_its_site_Å": 0.05, "largest_move_of_a_host_atom_Å": 0.1, "the_cell's_moment_μB": 0, "highest_filled_orbital": {"eV": -0.02, "percent_on_the_guest": 0}, "lowest_empty_orbital": {"eV": 4.5, "percent_on_the_guest": 4}}}}, "HSE06": {"moments_and_shares": "Hirshfeld's and Voronoi's, in our DFT code", "nearest_atoms_of_the_replaced_atom_Å": {"O": [2.05, 2.06, 2.14, 2.14, 2.16, 2.24, 2.25]}, "by_charge": {"+3": {"is_settled": false, "nearest_atoms_Å": {"O": [2.07, 2.15, 2.17, 2.17, 2.21, 2.28, 2.32]}, "guest_off_its_site_Å": 0.26, "largest_move_of_a_host_atom_Å": 1.31, "the_cell's_moment_μB": 0, "highest_filled_orbital": {"eV": -0.17, "percent_on_the_guest": 0}, "lowest_empty_orbital": {"eV": 5.3, "percent_on_the_guest": 1}}, "+1": {"nearest_atoms_Å": {"O": [2.09, 2.15, 2.18, 2.24, 2.25, 2.4]}, "guest_off_its_site_Å": 0.22, "largest_move_of_a_host_atom_Å": 1.01, "the_cell's_moment_μB": 0, "highest_filled_orbital": {"eV": 0.02, "percent_on_the_guest": 1}, "lowest_empty_orbital": {"eV": 5.12, "percent_on_the_guest": 0}}, "-1": {"nearest_atoms_Å": {"O": [2.1, 2.12, 2.18, 2.23, 2.24, 2.28, 2.38]}, "guest_off_its_site_Å": 0.05, "largest_move_of_a_host_atom_Å": 0.09, "the_cell's_moment_μB": 0, "highest_filled_orbital": {"eV": -0.01, "percent_on_the_guest": 0}, "lowest_empty_orbital": {"eV": 5.67, "percent_on_the_guest": 4}}}}, "DD-RSH-CAM": {"moments_and_shares": "Hirshfeld's and Voronoi's, in our DFT code", "nearest_atoms_of_the_replaced_atom_Å": {"O": [2.05, 2.06, 2.13, 2.14, 2.15, 2.26, 2.26]}, "by_charge": {"+3": {"is_settled": false, "nearest_atoms_Å": {"O": [2.07, 2.15, 2.18, 2.18, 2.28, 2.3]}, "guest_off_its_site_Å": 0.27, "largest_move_of_a_host_atom_Å": 1.33, "the_cell's_moment_μB": 0, "highest_filled_orbital": {"eV": -0.17, "percent_on_the_guest": 0}, "lowest_empty_orbital": {"eV": 6.41, "percent_on_the_guest": 1}}, "+1": {"nearest_atoms_Å": {"O": [2.1, 2.14, 2.18, 2.22, 2.26, 2.41]}, "guest_off_its_site_Å": 0.23, "largest_move_of_a_host_atom_Å": 1.02, "the_cell's_moment_μB": 0, "highest_filled_orbital": {"eV": 0.01, "percent_on_the_guest": 0}, "lowest_empty_orbital": {"eV": 6.33, "percent_on_the_guest": 0}}, "-1": {"nearest_atoms_Å": {"O": [2.1, 2.12, 2.17, 2.21, 2.23, 2.3, 2.39]}, "guest_off_its_site_Å": 0.05, "largest_move_of_a_host_atom_Å": 0.1, "the_cell's_moment_μB": 0, "highest_filled_orbital": {"eV": -0.02, "percent_on_the_guest": 0}, "lowest_empty_orbital": {"eV": 6.75, "percent_on_the_guest": 4}}}}}, "structure": {"host": {"relaxed_in": "r²SCAN", "relaxed_by": "our DFT code", "cell": {"a": 5.133, "b": 5.204, "c": 5.312, "alpha": 89.89, "beta": 80.57, "gamma": 89.85}, "sites": [["Hf", "2i", 0.2229, 0.4587, 0.2084], ["Zr", "2i", 0.2246, 0.0427, 0.7095], ["O", "2i", 0.0505, 0.7554, 0.9784], ["O", "2i", 0.052, 0.7403, 0.4782], ["O", "2i", 0.4289, 0.167, 0.3435], ["O", "2i", 0.4318, 0.3345, 0.8447]], "starting_structure": "an ordered model of a disordered alloy, made by putting other elements into a structure from the Materials Project or the Crystallography Open Database and relaxing it with the learned potential PET-OMat"}, "defect_in_r²SCAN": {"supercell_vectors_Å": [[-6.006, 5.199, -5.218], [-6.042, -5.209, -5.214], [-3.35, 0.023, 10.493]], "the_16_nearest_atoms_from_the_guest_by_charge_Å": {"+3, not settled": [["O", -0.6, 1.42, 1.38], ["O", -0.83, -1.21, 1.59], ["O", -0.98, 1.42, -1.33], ["O", 1.14, -0.76, -1.71], ["O", -1.46, -1.24, -1.13], ["O", 2.05, 0.74, 0.65], ["O", 1.16, -1.89, -0.68], ["O", 2.1, 1.47, 1.97], ["Zr", -2.12, 2.47, 0.31], ["Hf", -1.6, 0.3, 2.99], ["Zr", -2.05, -2.74, 0.3], ["Hf", -2.55, 0.31, -2.31], ["Zr", -0.26, -2.36, -2.59], ["O", -3.36, 1.04, -0.5], ["Zr", 0.54, -2.4, 2.66], ["O", 1.48, 1.65, -2.9]], "+1": [["O", -0.62, 1.37, 1.45], ["O", 1.87, 0.87, -0.37], ["O", 1.17, -1.79, -0.34], ["O", -1.07, 1.4, -1.29], ["O", -1.49, -1.26, -1.1], ["O", -0.92, -1.24, 1.64], ["O", 1.15, -1.22, -1.74], ["Zr", -2.16, 2.44, 0.38], ["Hf", -2.62, 0.27, -2.27], ["Hf", 2.67, 0.28, -2.22], ["Hf", -1.68, 0.26, 3.04], ["Zr", -2.11, -2.78, 0.37], ["O", -3.38, 0.97, -0.4], ["Zr", -0.44, -2.42, -2.64], ["O", 1.34, 1.61, -2.97], ["Zr", 0.46, -2.41, 2.71]], "0": [["O", 1.85, 0.97, -0.26], ["O", -0.64, 1.41, 1.49], ["O", 1.27, -1.59, 0.77], ["O", -1.59, -1.22, -0.97], ["O", 0.82, -0.79, -1.91], ["O", -1.12, 1.51, -1.2], ["O", -1.11, -1.18, 1.74], ["Hf", 2.51, 0.31, -2.16], ["Zr", -2.2, 2.51, 0.46], ["Hf", -2.64, 0.32, -2.13], ["Zr", -0.41, -2.26, -2.57], ["Zr", -2.19, -2.69, 0.47], ["O", -3.39, 0.97, -0.23], ["Hf", -1.73, 0.33, 3.09], ["Zr", 0.45, -2.3, 2.71], ["O", 1.34, 1.84, -2.85]], "-1": [["O", 1.81, 1.03, -0.3], ["O", 1.14, -1.63, 0.73], ["O", -0.69, 1.44, 1.47], ["O", 0.76, -0.7, -1.99], ["O", -1.64, -1.17, -1.0], ["O", -1.15, 1.55, -1.21], ["O", -1.21, -1.11, 1.72], ["Hf", 2.46, 0.38, -2.19], ["Zr", -2.24, 2.55, 0.45], ["Zr", -0.46, -2.19, -2.6], ["Zr", 0.43, -2.19, 2.63], ["Hf", -2.67, 0.38, -2.15], ["Zr", -2.23, -2.63, 0.44], ["Hf", -1.79, 0.39, 3.08], ["O", -3.43, 1.02, -0.24], ["O", 1.29, 1.91, -2.89]]}}}, "notes": {"on all the methods": ["Charges from +3 to −3 were calculated, in a supercell of 72 atoms whose images lie 9.5 Å apart. There, at one mean-value k-point, away from Γ, VASP relaxed 136 defect structures with PBEsol, and then, with r²SCAN, the best at each charge that the defect held. A relaxation stops, often at its first step in the second functional, once it is predicted to gain under 4 meV more in the first or 8 meV in the second (16 after its first step), and that gain is counted. One that runs out of steps may have up to 50 meV left. The size correction (after Kumagai and Oba) uses a static permittivity of 16 to 21 by axis. Of the structures in PBEsol, 28 began from random distortions, at charges of +2, +1 and −1, and 20 of these came to no usable end. Where PBEsol left other forms near the best there, the lowest few were relaxed in r²SCAN too. Last, at +3 and +1, 32 in PBEsol began with two of the host's O atoms joined, which led to a lower state at a charge of +3. That stage, with its finds carried to nearby charges, lowered the first supercell's own state by 2.21 eV at +3.", "This In has no valence electron left to give once the defect's charge is −1, so at +1 and +3 the further holes are on the host's atoms.", "Only the nearest neighbours are listed, so longer bonds may be left out.", "Every value leaves out spin–orbit coupling, which in r²SCAN hardly changes the host's gap.", "The host was relaxed with its symmetry kept. On a coarser k-mesh that both codes took, VASP's gap with the supercell's PAW files differs from our DFT code's in HSE06 by −0.027 eV (−0.5%), and in DD-RSH-CAM by −0.047 eV (−0.7%). The conduction-band bottom is set by our DFT code's gap, so depths below it from VASP's cells would change by as much against VASP's own.", "DD-RSH-CAM's share of exact exchange comes from the electronic permittivity in r²SCAN, and wasn't made self-consistent. Fitted to the screening in the random-phase approximation on r²SCAN's bands, its inverse range is 1.49 Å⁻¹.", "The search can still miss a lower structure. In 91 settled defects of a random sample, twelve further random starting structures at each charge that they held lowered the least energy at some Fermi level by over 0.1 eV in 11, in r²SCAN's first supercell. The median of those falls was 0.4 eV (17% of the gap), and the largest 1.9 eV. Counting unstable charges too, 27 of 424 states fell by over 0.1 eV. This record's values include no such further random structures.", "To scale any error here, 0.1 eV is 1.9% of this crystal's gap in HSE06. The tests and other runs of ours that the methods' notes cite mostly used earlier builds of the programs."], "on r²SCAN": ["Aligned by the mean electrostatic potential, HSE06's valence-band top lies 0.70 eV below r²SCAN's, and its conduction-band bottom 0.39 eV above r²SCAN's, whose gap is 4.29 eV with the supercell's settings. Unless it is said below, a deep level stays put while those edges move, so its depth changes by that edge's shift.", "With r²SCAN, VASP also relaxed the states that are stable or nearly so in a larger supercell, of 144 atoms whose images lie 12.4 Å apart, and corrected them likewise. That changed their energies by +0.30 eV at +3, +0.08 eV at +1, −0.02 eV at 0 with the hole trapped and −0.01 eV at −1. The results include those changes, while the structures and the relaxation that follows a capture are the first cell's. Any other charge takes the change of the nearest one that was repeated without a trapped carrier. Counting from the valence-band top, the first cell alone gave (+3/+1) unsettled at 0.56 eV; (+1/0) at 0.75 eV; (0/−1) at 0.77 eV.", "At the level (0/−1) the hole is localised on a single O (one with 1 In and 2 Zr neighbours). Its energy is taken from the orbital that it empties, in the distorted cell with that orbital filled, since r²SCAN would spread it out, and moves with the valence-band top from r²SCAN to HSE06.", "At a charge of −1, it has 7 O at 2.10 to 2.38 Å, where Hf had 7 O at 2.04 to 2.25 Å. At a charge of +1, it has 7 O at 2.09 to 2.42 Å, where Hf had 7 O at 2.04 to 2.25 Å, and one O atom has moved 1.0 Å off its site, and two O have formed a bond of 1.52 Å. At a charge of +3, it has 7 O at 2.07 to 2.32 Å, where Hf had 7 O at 2.04 to 2.25 Å, and 2 O atoms have moved 1.1 to 1.3 Å off their sites, and two O have formed a bond of 1.50 Å. At a charge of 0 the defect has the localised hole. 71% of its orbital is on one O, with 7% on another O nearby. The first O's 2 bonds to Zr, of 2.02 to 2.10 Å, lengthen by 0.13 Å, and its bond to In, of 2.12 Å, lengthens by 0.06 Å.", "At a charge of 0 the defect can capture an electron from the conduction-band bottom, which frees 4.60 eV. The atoms then move, by 2.4 amu^½ Å in mass-weighted distance, and give 1.07 eV to phonons, so the emission peaks at 3.54 eV. Of that relaxation, 0.34 eV is the correction for the cell's size, mostly for the ions' polarisation beyond it. The motion and its forces are only those within the cell. By the forces that set off that motion, the phonons' mean energy is 52 meV, and so the Huang–Rhys factor is 21. That makes the band 0.55 eV wide at half its height in the cold, and 0.63 eV at 300 K. The two states' parabolas cross 2.9 eV up, which is the classical barrier to capture without light. Any error in HSE06's gap passes into these energies. Stiff modes rule the phonons' mean energy, so the Huang–Rhys factor is a lower bound. The electron is taken from its band's edge, though by this method it first traps itself in this crystal, by 0.17 eV, which would lower the zero-phonon line by as much. In our tests of an earlier version of this method in GaN, emission peaks were 0.15 to 0.9 eV too low, or 4 to 26% of its gap.", "These further numbers aren't settled. A state at a charge of +2 isn't counted, since this method can't put a further, loosely held hole on the same footing as the trapped first one. If it is counted, then by r²SCAN's own states, at +3, +2, +1, −1, −2 and −3, without the trapped one, the metastable (+3/+2) lies 1.10 eV above the valence-band top. A carrier in a wide orbital is counted from its band edge there, and moves with it from r²SCAN to HSE06. The energy of so spread a hole depends on the cell. At its one k-point, the perfect crystal's highest filled level lies 0.05 eV below the valence-band top.", "At a charge of +3, but for the move of the valence-band top to HSE06's, holes are bound hardly more deeply than in the perfect crystal, if at all, and may lie on the host. So that charge isn't counted. By this method a hole also traps itself in the perfect crystal, by 0.35 eV, so no more than the rest of its depth binds it to the defect. Whether a charge more positive than +1 is stable isn't known, since that turns on an energy that this method can't give.", "These numbers aren't settled, and are only for information. With the Fermi level at the valence-band top, the formation energy came out at 0.55 eV at a charge of +3. Counted from the valence-band top, the runs put the level (+3/+1) at 0.45 eV.", "O₂ is taken as no richer than at 1000 K and 1 bar, and all else is at 0 K. With the Fermi level less than 2.49 eV below the conduction-band bottom its energy is below zero, so it would form until it had pushed the Fermi level back.", "The charge 0 is stable by only 0.06 eV, which is within this method's error, so it may not be stable at all. HSE06 often makes so wide a gap too narrow, by a few tenths of an eV or, in the widest, by over 2 eV, so levels may lie further from one edge or both than is given, and one just inside the true gap may be missed. The edges' error also passes into the formation energies of charged states, and of those with a shallow or localised carrier.", "The chemical potentials rest on energies at 0 K in r²SCAN, by our DFT code, of the elements, the host and any competing phases, each relaxed within its symmetry and searched for lower magnetic states in small cells. Those phases were picked from lists of known and predicted crystals by earlier calculations and learned potentials' estimates, so one may have been missed. Unmeasured cells that seem to be only the host with a little of the guest weren't counted.", "Between the charges +3 and +1 this In's Bader charge changes by only 0.01 e, so the carriers that make that difference probably lie mostly on the host's atoms.", "Between the charges +1 and −1 this In's Bader charge changes by only 0.01 e, so the carriers that make that difference probably lie mostly on the host's atoms."], "on HSE06": ["Our DFT code then relaxed the perfect cell and five of the defect's structures in HSE06, on the same lattice. The perfect cell's atoms moved by up to 0.02 Å, which gained 0.10 eV, and the defect's structures were given the same moves beforehand. The valence-band top and the gap of 5.45 eV are HSE06's by our DFT code for the crystal's own cell, whose atoms were relaxed likewise, but on a k-mesh and with its symmetry kept. That widened the gap by 0.07 eV.", "The study in r²SCAN has these doubts. At a charge of +3, but for the move of the valence-band top to HSE06's, holes are bound hardly more deeply than in the perfect crystal, if at all, and may lie on the host. So that charge isn't counted. By this method a hole also traps itself in the perfect crystal, by 0.35 eV, so no more than the rest of its depth binds it to the defect. Whether a charge more positive than +1 is stable isn't known, since that turns on an energy that this method can't give. The hybrid started only from its structures, so a level beside a charge of +3 isn't settled here either.", "At a charge of +3, some of the holes are in a bond between the host's own O atoms. In HSE06 the lowest such bond that we found in the perfect crystal, calculated likewise, has its own level (+2/0) 0.58 eV above the valence-band top. The defect's state in HSE06 lies about as low as it would with such holes in such bonds far away, so they are taken as the host's, and that method counts no charge from +3 up. Whether a charge more positive than +1 is stable isn't known.", "At each structure's end our DFT code searched for a lower electronic state, with the net spin free. The atoms were held in that search, so it can miss a state that is lower only once they have moved. For the states that count it found none more than 0.03 eV lower.", "With r²SCAN, VASP also relaxed the states that are stable or nearly so in a larger supercell, of 144 atoms whose images lie 12.4 Å apart, and corrected them likewise. That changed their energies by +0.30 eV at +3, +0.08 eV at +1, −0.02 eV at 0 and −0.01 eV at −1. HSE06 wasn't run in that cell, and its energies at those charges are given the same changes. Any other charge takes the change of the nearest one that was repeated without a trapped carrier. Where its own hole is spread and not trapped, that state takes the change of the one without it.", "As the Fermi level rises through the gap, the defect's charge seems to go from +3 to +1, then −1. (+3/+1) isn't settled: at a charge of +2, its electron might trap itself in so polar a crystal, and no distortion that would trap it was calculated. Whatever that state's energy, the charges +3 and +1 cross 0.58 eV above the valence-band top and 4.87 eV below the conduction-band bottom. The charge of +1 may not be stable at all, since the state at a charge of +2 may lie lower. (+1/−1) lies 0.89 eV above the valence-band top and 4.56 eV below the conduction-band bottom. It takes more than one electron at once (negative U), and there the charge 0 lies 0.31 eV higher.", "Counting from the valence-band top, the study from r²SCAN's energies, in HSE06's gap of 5.38 eV on r²SCAN's structure, has (+3/+1) unsettled at 0.45 eV; (+1/0) at 0.66 eV; (0/−1) at 0.77 eV. That study's energy at a charge of 0 isn't plain r²SCAN's, whose self-interaction tends to spread a carrier. The trapped hole's energy is taken from its orbital, as calculated in the same structure without that carrier. Not all of that study's levels are settled.", "At a charge of −1, it has 7 O at 2.10 to 2.38 Å, where Hf had 7 O at 2.05 to 2.25 Å. At a charge of +3, it has 7 O at 2.07 to 2.32 Å, where Hf had 7 O at 2.05 to 2.25 Å, and lies 0.3 Å off the site, and 2 O atoms have moved 1.1 to 1.3 Å off their sites, and two O have formed a bond of 1.45 Å.", "The defect's own relaxation in HSE06 gained 0.08 eV at +3, 0.05 eV at +1, 0.02 eV at 0 and 0.01 eV at −1. With self-interaction taken out, the study in r²SCAN traps a hole 0.77 eV from the valence-band top, at a charge of 0. Methods can differ by half an eV or more on such a carrier, even on one structure.", "The following capture's numbers are only for information, and aren't settled, since one of its two states isn't counted as stable. At a charge of 0 the defect can capture an electron from the conduction-band bottom, which frees 4.87 eV. Of that relaxation, 0.36 eV is the correction for the cell's size, mostly for the ions' polarisation beyond it. The motion and its forces are only those within the cell. By the forces that set off that motion, the phonons' mean energy is 52 meV, and so the Huang–Rhys factor is 26. That makes the band 0.63 eV wide at half its height in the cold, and 0.72 eV at 300 K. The two states' parabolas cross 2.2 eV up, which is the classical barrier to capture without light. Any error in HSE06's gap passes into these energies. This capture is at the level (0/−1), 0.58 eV above the valence-band top and 4.87 eV below the conduction-band bottom. That isn't among the levels above, since the state at a charge of 0 misses being stable by 0.31 eV where it comes nearest. In that state, with one unpaired electron and 79% of the atoms' spin on one O, it has 7 O at 2.10 to 2.38 Å, where Hf had 7 O at 2.05 to 2.25 Å.", "These further numbers aren't settled. A state at a charge of +2 isn't counted, since a carrier is held only weakly or loosely, and a distortion that wasn't calculated might trap it. If it is counted, then by HSE06's own states, at +3, +2, +1, 0 and −1, the metastable (+3/+2) lies 0.70 eV above the valence-band top, and the uncounted state at a charge of +2 misses being stable by 0.12 eV.", "HSE06 often makes so wide a gap too narrow, by a few tenths of an eV or, in the widest, by over 2 eV, so levels may lie further from one edge or both than is given, and one just inside the true gap may be missed."], "on DD-RSH-CAM": ["Our DFT code then relaxed the perfect cell and five of the defect's structures in DD-RSH-CAM, on the same lattice. The perfect cell's atoms moved by up to 0.06 Å, which gained 0.20 eV, and the defect's structures were given the same moves beforehand. The valence-band top and the gap of 6.53 eV are DD-RSH-CAM's by our DFT code for the crystal's own cell, whose atoms were relaxed likewise, but on a k-mesh and with its symmetry kept. That widened the gap by 0.14 eV. DD-RSH-CAM's share of exact exchange falls from 100% at short range to 21% at long range, which is the inverse of the crystal's electronic permittivity, and is half way between at 0.3 Å. Where a band edge is made of d levels whose shell isn't full, DD-RSH-CAM's gap can be far too wide: by 1 to 3 eV in the monoxides from MnO to NiO (Liu et al., 2020, J. Phys.: Condens. Matter 32, 015502). In our tests it is 0.7 eV too wide in TiO₂, whose shell is empty, and in LiCoO₂, whose cobalt has no moment, it is 6.5 eV where HSE06 gives 4.2.", "The study in r²SCAN has these doubts. At a charge of +3, but for the move of the valence-band top to HSE06's, holes are bound hardly more deeply than in the perfect crystal, if at all, and may lie on the host. So that charge isn't counted. By this method a hole also traps itself in the perfect crystal, by 0.35 eV, so no more than the rest of its depth binds it to the defect. Whether a charge more positive than +1 is stable isn't known, since that turns on an energy that this method can't give. The hybrid started only from its structures, so a level beside a charge of +3 isn't settled here either.", "At a charge of +3, some of the holes are in a bond between the host's own O atoms. In DD-RSH-CAM the lowest such bond that we found in the perfect crystal, calculated likewise, has its own level (+2/0) 1.29 eV above the valence-band top. The defect's state in DD-RSH-CAM lies about as low as it would with such holes in such bonds far away, so they are taken as the host's, and that method counts no charge from +3 up. Whether a charge more positive than +1 is stable isn't known.", "At each structure's end our DFT code searched for a lower electronic state, with the net spin free. The atoms were held in that search, so it can miss a state that is lower only once they have moved. For the states that count it found none more than 0.03 eV lower.", "With r²SCAN, VASP also relaxed the states that are stable or nearly so in a larger supercell, of 144 atoms whose images lie 12.4 Å apart, and corrected them likewise. That changed their energies by +0.30 eV at +3, +0.08 eV at +1, −0.02 eV at 0 and −0.01 eV at −1. DD-RSH-CAM wasn't run in that cell, and its energies at those charges are given the same changes. Any other charge takes the change of the nearest one that was repeated without a trapped carrier. Where its own hole is spread and not trapped, that state takes the change of the one without it.", "As the Fermi level rises through the gap, the defect's charge seems to go from +3 to +1, then −1. (+3/+1) isn't settled, and came out 1.28 eV above the valence-band top and 5.25 eV below the conduction-band bottom. It takes more than one electron at once (negative U), and there the charge +2 lies 0.11 eV higher. (+1/−1) lies 1.60 eV above the valence-band top and 4.92 eV below the conduction-band bottom. It takes more than one electron at once (negative U), and there the charge 0 lies 0.12 eV higher.", "Counting from the valence-band top, the study from r²SCAN's energies, in HSE06's gap of 5.4 eV, has (+3/+1) unsettled at 0.45 eV; (+1/0) at 0.66 eV; (0/−1) at 0.77 eV. That puts (+1/0) 4.72 eV and (0/−1) 4.60 eV below HSE06's conduction-band bottom. That study's energy at a charge of 0 isn't plain r²SCAN's, whose self-interaction tends to spread a carrier. The trapped hole's energy is taken from its orbital, as calculated in the same structure without that carrier. Not all of that study's levels are settled.", "At a charge of −1, it has 7 O at 2.10 to 2.39 Å, where Hf had 7 O at 2.05 to 2.26 Å. At a charge of +3, it has 7 O at 2.07 to 2.30 Å, where Hf had 7 O at 2.05 to 2.26 Å, and lies 0.3 Å off the site, and 2 O atoms have moved 1.1 to 1.3 Å off their sites, and two O have formed a bond of 1.44 Å.", "The defect's own relaxation in DD-RSH-CAM gained 0.09 eV at +3, 0.55 eV at +2, 0.08 eV at +1, 0.06 eV at 0 and 0.01 eV at −1. With self-interaction taken out, the study in r²SCAN traps a hole 0.77 eV from the valence-band top, at a charge of 0. Methods can differ by half an eV or more on such a carrier, even on one structure.", "The following capture's numbers are only for information, and aren't settled, since one of its two states isn't counted as stable. At a charge of 0 the defect can capture an electron from the conduction-band bottom, which frees 5.05 eV. The atoms then move, by 2.9 amu^½ Å in mass-weighted distance, and give 1.44 eV to phonons, so the emission peaks at 3.61 eV. Of that relaxation, 0.36 eV is the correction for the cell's size, mostly for the ions' polarisation beyond it. The motion and its forces are only those within the cell. By the forces that set off that motion, the phonons' mean energy is 52 meV, and so the Huang–Rhys factor is 28. That makes the band 0.64 eV wide at half its height in the cold, and 0.74 eV at 300 K. The two states' parabolas cross 2.3 eV up, which is the classical barrier to capture without light. Any error in DD-RSH-CAM's gap passes into these energies. This capture is at the level (0/−1), 1.48 eV above the valence-band top and 5.05 eV below the conduction-band bottom. That isn't among the levels above, since the state at a charge of 0 misses being stable by 0.12 eV where it comes nearest. In that state, with one unpaired electron and 85% of the atoms' spin on one O, it has 7 O at 2.09 to 2.40 Å, where Hf had 7 O at 2.05 to 2.26 Å."]}, "run_times": ["HSE06 single point, with a search for lower states, in our DFT code, 2 runs (72 atoms): 221 to 518 s each on 8 vCPUs (AMD EPYC).", "HSE06 relaxation, with a search for lower states, in our DFT code, 6 runs (72 atoms): 307 to 1,799 s each on 8 vCPUs (AMD EPYC, Intel Xeon).", "HSE06 band edges of the host in our DFT code (12 atoms): 26 s on 16 vCPUs (AMD EPYC).", "HSE06 relaxation of the host's own cell in our DFT code (12 atoms): 180 s on 8 vCPUs (Intel Xeon).", "HSE06 band edges of the host in our DFT code (12 atoms): 40 s on 8 vCPUs (AMD EPYC).", "DD-RSH-CAM single point, with a search for lower states, in our DFT code, 2 runs (72 atoms): 289 to 738 s each on 8 vCPUs (AMD EPYC).", "DD-RSH-CAM relaxation, with a search for lower states, in our DFT code, 6 runs (72 atoms): 609 to 5,712 s each on 8 vCPUs (AMD EPYC, Intel Xeon).", "DD-RSH-CAM band edges of the host in our DFT code (12 atoms): 32 s on 16 vCPUs (AMD EPYC).", "DD-RSH-CAM relaxation of the host's own cell in our DFT code (12 atoms): 278 s on 8 vCPUs (Intel Xeon).", "DD-RSH-CAM band edges of the host in our DFT code (12 atoms): 132 s on 8 vCPUs (AMD EPYC).", "HSE06 single point of a reference in our DFT code, 2 runs (1 to 2 atoms): 26 to 61 s each on 8 vCPUs (AMD EPYC).", "r²SCAN single point, with a search for lower states, in our DFT code, 5 runs (72 atoms): 38 to 265 s each on 8 vCPUs (AMD EPYC, Intel Xeon).", "r²SCAN single point of a reference in our DFT code, 2 runs (1 to 2 atoms): 4 to 7 s each on 8 vCPUs (AMD EPYC)."]}